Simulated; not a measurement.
{"formula": "MnTi(PO4)2", "space_group": "P2_1/m", "property": "lattice thermal conductivity", "of": {"temperature_K": 600}, "method": {"name": "the phonons' Boltzmann equation with three-phonon, four-phonon and isotope scattering but none by spins, and wave-like tunnelling between branches, on forces from r²SCAN+U", "program": "The DFT code, phono3py 4.13 and FourPhonon 1.3, with our own scripts for the force constants", "known_error": "In our test of r²SCAN near 300 K on 44 crystals that are bonded in three dimensions, it lay typically 13% above single crystals' measured values and 50% above polycrystals', and one in ten was off by a factor of 2. None of those was a metal or a magnet, or held hydrogen."}, "notes": ["The crystal is taken as perfectly ordered, and any mixing of its elements on one kind of site, as in a solid solution, would usually lower the conductivity, and greatly if their masses differ widely.", "The conductivity is a mean over directions, for the perfect lattice as it is at 0 K, whether or not that survives to this temperature.", "The force constants were fitted to the forces in 36 randomly displaced supercells, with Born charges found by perturbation theory with PBEsol+U, on the crystal as relaxed in that, with a U of 3.9 eV on Mn.", "The strongest bonds set the cubic forces' share, which says little of a loosely held atom.", "The carriers' medians are weighted by the heat that each mode carries, and that of the free path needn't be the product of the other two. These medians follow whichever modes still carry the heat, so more scattering can raise them.", "Branches are counted from the lowest at each wavevector.", "The phonons' mesh has 315 wavevectors, and a listed mode's share of the heat is that of all its equivalent wavevectors together. The modes nearest Γ also stand for the longer waves that the mesh misses, so their shares, and those of the lowest frequencies, depend on the mesh. The four-phonon rates are sampled at random, so the lifetime and share of a mode that is scattered mostly that way can be far off.", "Tunnelling between branches is in the conductivity, and is left out of the shares of the heat and of the medians.", "An element's sites are numbered in the order in which the structure lists them.", "The heat capacity and the diffusivity too are the vibrations' alone.", "Wavevectors q are in the reciprocal axes of the conventional cell.", "The remaining notes are on the crystal's structure and ground state.", "In our tests on oxides of divalent Mn or Ni, the gap in r²SCAN with a U was mostly too narrow, by up to 1.8 eV.", "r²SCAN+U can choose the wrong magnetic order, or give one to a crystal that really has none."], "values": {"conductivity_W_per_m_K": 2.9, "conductivity_by_axis_W_per_m_K": {"a": 3.1, "b": 2.9, "c": 2.9}, "principal_conductivities_W_per_m_K": [2.4, 2.9, 3.6], "isotopically_pure_conductivity_W_per_m_K": 2.9, "conductivity_in_100_nm_grains_W_per_m_K": 2.4, "conductivity_by_axis_within_one_100_nm_grain_W_per_m_K": {"a": 2.4, "b": 2.5, "c": 2.4}, "frequency_below_which_heat_is_carried_in_100_nm_grains_cm-1": {"50%": 77, "90%": 336}, "percent_of_heat_by_the_lowest_three_branches_in_100_nm_grains": 64, "lattice_thermal_diffusivity_mm2_per_s": 1.0, "isochoric_heat_capacity_MJ_per_m3_K": 2.94, "heat_carriers": {"median_free_path_nm": 13, "median_speed_km_per_s": 3.2, "median_lifetime_ps": 4.0, "percent_of_heat_capacity_that_carries_half_the_heat": 0.75}, "frequency_below_which_heat_is_carried_cm-1": {"50%": 63, "90%": 271}, "percent_of_heat_by_frequency_cm-1": {"0 to 50": 37, "50 to 100": 37, "100 to 150": 10, "150 to 200": 3, "200 to 250": 2, "250 to 300": 2, "300 to 350": 2, "350 to 400": 1, "400 to 450": 1, "450 to 500": 0, "over 500": 5}, "percent_of_heat_by_branch": {"1": 21, "2": 29, "3": 20, "4": 5, "5": 5, "6": 1, "7 to 72": 18}, "modes_that_carry_the_most_heat": [{"branch": 3, "at": "q = (1/9, 0, 0)", "equivalent_wavevectors": 2, "frequency_cm-1": 43, "speed_km_per_s": 5.4, "lifetime_ps": 18, "percent_of_heat": 3.8}, {"branch": 2, "at": "q = (1/9, 0, 0)", "equivalent_wavevectors": 2, "frequency_cm-1": 24, "speed_km_per_s": 3.5, "lifetime_ps": 37, "percent_of_heat": 3.2}, {"branch": 2, "at": "q = (1/9, 1/7, 0)", "equivalent_wavevectors": 4, "frequency_cm-1": 44, "speed_km_per_s": 3.8, "lifetime_ps": 15, "percent_of_heat": 2.7}, {"branch": 1, "at": "q = (0, 0, 1/5)", "equivalent_wavevectors": 2, "frequency_cm-1": 20, "speed_km_per_s": 3.1, "lifetime_ps": 45, "percent_of_heat": 2.6}, {"branch": 2, "at": "q = (0, 1/7, 0)", "equivalent_wavevectors": 2, "frequency_cm-1": 28, "speed_km_per_s": 3.4, "lifetime_ps": 26, "percent_of_heat": 2.4}, {"branch": 2, "at": "q = (1/9, 0, 1/5)", "equivalent_wavevectors": 2, "frequency_cm-1": 32, "speed_km_per_s": 3.8, "lifetime_ps": 22, "percent_of_heat": 1.9}, {"branch": 2, "at": "q = (0, 0, 1/5)", "equivalent_wavevectors": 2, "frequency_cm-1": 24, "speed_km_per_s": 3.5, "lifetime_ps": 26, "percent_of_heat": 1.9}, {"branch": 2, "at": "q = (0, 1/7, 1/5)", "equivalent_wavevectors": 4, "frequency_cm-1": 45, "speed_km_per_s": 4.4, "lifetime_ps": 8.1, "percent_of_heat": 1.9}], "heat_capacity_weighted_anharmonic_linewidth_percent_of_frequency": 3.9, "cubic_forces_at_classical_thermal_displacements_percent_of_harmonic": 18, "four_phonon_percent_of_heat_carrying_phonons_scattering": 16, "tunnelling_percent_of_conductivity": 20}, "structure": {"cell": {"a": 4.931, "b": 5.931, "c": 9.993, "beta": 90.42}, "sites": [["Mn", "2e", 0.0437, 0.25, 0.2731], ["Ti", "2e", 0.4571, 0.25, 0.7786], ["P", "2e", 0.5683, 0.25, 0.0918], ["P", "2e", 0.8761, 0.25, 0.6027], ["O", "2e", 0.1739, 0.25, 0.6489], ["O", "2e", 0.2664, 0.25, 0.1024], ["O", "2e", 0.6524, 0.25, 0.9428], ["O", "2e", 0.8527, 0.25, 0.4542], ["O", "4f", 0.2797, 0.5537, 0.3266], ["O", "4f", 0.2952, 0.5441, 0.8364]], "relaxed_in": "r²SCAN+U (U = 1.7 eV on Mn and 1.4 eV on Ti)", "starting_structure": "a calculated one from the Materials Project"}, "ground_state": {"method": "r²SCAN+U", "program": "dft", "energy_above_hull_meV_per_atom": 29, "magnetic_order": "antiferromagnetic"}, "notes_on_the_results": {"notes": ["The direction of the lowest principal value lies 41° from c.", "The forces are those of the antiferromagnetic state that was calculated, at 0 K. Its spins then have less symmetry than the crystal, so the fit averages the force constants over their domains, and misses the harmonic forces by 0.4%. Heat that the spins carry is left out, and so is their scattering of phonons. That scattering would lower the lattice's part, above all where the spins are disordered. In our test at 300 K, MnF₂, MnO and MnTe, and NiO and Fe₂O₃ with a U, came out at 0.7 to 1.4 times their measured conductivities, but Cr₂O₃ at 3.4 times.", "The conductivity would be 17% higher without four-phonon scattering, and unchanged in the relaxation-time approximation.", "Our own correction for the longest sound waves, which phono3py's mesh samples poorly, gives 12% of the conductivity.", "The grains' walls are taken to scatter every phonon. The conductivity in grains includes 0.58 W/(m K) of tunnelling, which was calculated again with the walls' scattering added to the modes' widths. The values by axis within one grain include tunnelling.", "Tunnelling isn't calculated again for the mean values without four-phonon scattering and with one isotope of each element, but is held at 0.58 W/(m K).", "By the fitted force constants, the lowest optical mode at Γ is 63 cm⁻¹, moving the atoms mostly along a, with 45% of its kinetic energy on O (19% on O5 and 10% on O6), 19% on P (13% on P2), 19% on Mn and 17% on Ti; and the lowest mode of the waves that double the cell, at q = (0, 0, 1/2), is 40 cm⁻¹, moving the atoms mostly along a, with 42% of its kinetic energy on O (12% on O5 and 11% on O6), 21% on P (11% on P1), 21% on Mn and 16% on Ti. A mode can be low because its atoms are heavy, so these shares needn't show which atom is held most loosely.", "A separate calculation of its harmonic spectrum, by frozen waves, found no imaginary mode at its own wavevectors.", "The remaining notes are on the crystal's structure and ground state.", "Another structure of this formula, one from the Materials Project in space group R3, lies 15 meV per atom below the crystal."]}, "run_times": {"this_property": ["Drawing of randomly displaced supercells: 5 s on 4 vCPUs (AMD EPYC).", "r²SCAN+U single point, 40 runs (spin-polarised): from 72 s (144 atoms, 4 k-points) to 7.2 min (240 atoms, 2×2×2 k-mesh) on 16 vCPUs (Intel Xeon), summing to 2.0 h.", "PBEsol+U single point, 2 runs (48 atoms, spin-polarised): 45 s (18 k-points) and 45 s (75 k-points) on 16 vCPUs (Intel Xeon).", "PBEsol+U relaxation (48 atoms, 18 k-points, spin-polarised, 7 steps): 33 s on 16 vCPUs (Intel Xeon).", "PBEsol+U single point with band energies, 3 runs (48 atoms, 75 k-points, spin-polarised): from 48 s (bands at 15 k-points) to 2.0 min (bands at 88 k-points) on 16 vCPUs (Intel Xeon), summing to 3.8 min.", "PBEsol+U DFPT permittivity and Born charges with their ground state (48 atoms, 30 k-points, further k-points of its own for the field's response, spin-polarised): 3.6 min on 16 vCPUs (Intel Xeon).", "phono3py and FourPhonon, phonon Boltzmann transport with three-phonon scattering and randomly sampled four-phonon processes, after a fit of force constants to given forces (24 atoms, 315 three-phonon q-points): 11 min on 16 vCPUs (AMD EPYC).", "Together these used 38 vCPU-hours."]}}